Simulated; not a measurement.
{"formula": "Mg3RhAu2", "space_group": "P4/mmm", "property": "orbital make-up of the electronic states", "method": {"name": "r²SCAN, with Löwdin's projections of the states", "program": "our DFT code", "known_error": "In our tests on 61 crystals, our DFT code and VASP agreed within 0.05 eV on a centre and 1 point on a share nine times in ten, but another choice of orbitals often changes a share by 10 to 60% of itself, and typically moves a centre by 0.1 eV, or by 0.3 for an early metal's d and 0.7 for a metal's p."}, "notes": ["Our DFT code projects the states on free atoms' orbitals, made orthogonal by Löwdin's method, and our own script averages over energy, so counts and shares are approximate.", "A shell's centre is the mean energy of the middle 80% of its filled states, over all its element's atoms, and its marks are the means around their 10% and 90% points. Its count includes its share of the bonds, so a formally empty shell has one too.", "Energies are from the Fermi level, and states are counted down to −12 eV. A shell may have gaps between its marks, so its centre is a mean and needn't be a level. Weight in a distant band can pull a mark far out, and the centre too.", "Densities of states are of both spins, and are converged to about 5%, except beside narrow peaks and in dips. Those at the Fermi level are averaged over about 0.1 eV, so beside a steep edge they take in its tail.", "These states are calculated without spin–orbit coupling, which would split Au 5d."], "caution": "Some of these results are doubtful; see the notes after them.", "structure": {"cell": {"a": 3.2, "c": 9.674}, "sites": [["Mg", "1a", 0, 0, 0], ["Mg", "2g", 0, 0, 0.3487], ["Rh", "1d", 0.5, 0.5, 0.5], ["Au", "2h", 0.5, 0.5, 0.1753]], "relaxed_in": "r²SCAN", "starting_structure": "a calculated one from the Alexandria database"}, "values": {"filled_shells": {"Rh 4d": {"electrons_per_atom": 8.9, "centre_eV": -1.97, "lower_mark_eV": -3.5, "upper_mark_eV": -1.0}, "Au 5d": {"electrons_per_atom": 9.8, "centre_eV": -5.07, "lower_mark_eV": -6.1, "upper_mark_eV": -3.8}}, "states_at_the_fermi_level_per_eV_per_atom": 0.28, "mean_states_per_eV_per_atom_in_ranges_from_the_fermi_level": {"−1.5 to 0 eV": 0.57, "−0.3 to 0 eV": 0.29, "0 to 0.3 eV": 0.31, "0 to 1.5 eV": 0.29}, "shares_at_the_fermi_level_percent": {"Rh 4d": 22, "Au 5d": 6, "the rest": 72}, "states_at_the_fermi_level_per_eV_per_atom_of_its_element": {"Rh 4d": 0.38, "Au 5d": 0.053}}, "ground_state": {"method": "r²SCAN", "program": "our DFT code", "energy_above_hull_meV_per_atom": 15, "magnetic_order": "none"}, "notes_on_the_results": {"notes": ["Within 1.5 eV of the Fermi level the density of states, per eV and atom and averaged over about 0.1 eV, is highest (1.14) at −1.25 eV. It stays above half of that from −2.68 to −1.02 eV, which reaches beyond those 1.5 eV. Within 1.5 eV of the Fermi level it is lowest (0.24) at the upper end of that range.", "The rest of the states lies in shells that aren't named, such as most elements' outer s, or in no orbital, as between the atoms. At the Fermi level it is so large that the named shells are a poor description. Most metals' empty p shells aren't projected on, so their neighbours' counts and shares take in part of that weight."]}, "run_times": {"this_property": ["Our DFT code, r²SCAN single point with density of states (6 atoms, 484 k-points, 3,087-point k-mesh for the density of states): 22 s on 4 vCPUs (AMD EPYC)."]}}